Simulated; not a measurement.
{"formula": "NaBr", "space_group": "Fm-3m", "property": "the gap and the moments in a hybrid functional", "method": {"name": "a hybrid functional, starting from the crystal as relaxed in r²SCAN+rVV10", "program": "dft", "settings": {"hybrid": "r2SCANh"}, "run_in": "r²SCANh", "as_run": ["The DFT code calculated the crystal as relaxed in r²SCAN+rVV10, with no atom moved, in r²SCANh, which has 10% exact exchange at every range, with the rest of exchange and correlation from r²SCAN."], "in_general": "Bands and any moments are made self-consistent in the hybrid from the ground state's magnetic order, with atoms held and without spin–orbit coupling. The less a crystal screens, the more exact exchange it needs. In our tests against 125 nonmagnetic solids' measured gaps, HSE06 was mostly nearer where PBE0 gave under 5 eV, which averaged 0.5 too wide. PBE0 was nearer above. Beyond 6.5 eV both fell short. The DFT code gives the levels and the moments, and our own scripts find the band edges among them."}, "notes": ["The DFT code calculated the crystal as relaxed in r²SCAN+rVV10, with no atom moved, in r²SCANh, which has 10% exact exchange at every range, with the rest of exchange and correlation from r²SCAN."], "structure": {"cell": {"a": 5.897}, "sites": [["Na", "4a", 0, 0, 0], ["Br", "4b", 0.5, 0.5, 0.5]], "relaxed_in": "r²SCAN+rVV10", "starting_structure": "a measured one from the Crystallography Open Database"}, "values": {"band_gap_by_r²SCANh_in_eV": 5.7}, "notes_on_the_results": {"notes": ["Band gap (r²SCANh): 5.70 eV, direct, at Γ. r²SCAN+rVV10's own gap is 4.99 eV, and direct."]}, "run_times": {"this_calculation": ["r²SCANh single point with band energies (2 atoms, 5×5×5 k-mesh, bands at 1 k-point): 6 s on 16 vCPUs (Intel Xeon)."]}}